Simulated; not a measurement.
{"formula": "Na2PtO2", "space_group": "Immm", "property": "large polarons", "method": {"name": "r²SCAN, by Fröhlich's model and Feynman's solution of it, from the band masses, the Born charges and the vibrations at Γ", "program": "dft", "known_error": "In our tests on six simple semiconductors and halides, the electrons' coupling lay within 20% of the value that follows from measurements in five (listed by Devreese, arXiv:cond-mat/0004497) and was half of it in CuCl (whose measured phonon we took from memory), and holes, edges of d or f bands and compounds of Pb, Bi or Po weren't tested."}, "notes": ["Spin–orbit coupling is left out. Where an edge is made of the levels of Pt, other than s levels, it can change that carrier's mass severalfold, and the other values change with the mass.", "Masses are in electron masses, at the polar phonons' energy from each band edge, and α is the Fröhlich coupling. The model leaves out short-range forces, which can trap a carrier whatever its α.", "Here k is in the reciprocal vectors of the cell that is given.", "The remaining notes are on the crystal's structure and ground state.", "In our tests on compounds of Rh, Ir, Pd, Pt or Au with oxygen or a halogen, the gap in r²SCAN was typically 30 to 50% narrower than HSE06's, which may itself be too wide."], "structure": {"cell": {"a": 3.138, "b": 4.571, "c": 9.428}, "sites": [["Na", "4i", 0, 0, 0.3237], ["Pt", "2a", 0, 0, 0], ["O", "4j", 0.5, 0, 0.1401]], "relaxed_in": "r²SCAN", "starting_structure": "a measured one from the Crystallography Open Database"}, "values": {"electron_frohlich_coupling": 2.21, "electron_polaron_binding_meV": 102, "electron_polaron_mass_m_e": 1.5, "hole_frohlich_coupling": null, "hole_polaron_binding_meV": null, "hole_polaron_mass_m_e": null, "mean_longitudinal_polar_phonon_meV": 46}, "ground_state": {"method": "r²SCAN", "program": "dft", "energy_above_hull_meV_per_atom": 0, "magnetic_order": "none"}, "notes_on_the_results": {"notes": ["ε∞ is 4.15 and ε₀ is 8.10, and 1/ε∞ − 1/ε₀, as a mean over directions, is 0.118. The longitudinal polar modes that screen most lie between 24 and 78 meV. One mean stands for them only roughly.", "Electrons, at a point near k = (0.29, 0, 1): the conductivity mass is 0.96, and α uses ⟨√m⟩² = 1.1. Summed over the polar modes, α is 2.21, and with a mean phonon of 45 meV the length √(ħ/2mω) is 8.9 Å. The polaron is bound by 102 meV, and its mass is 1.5. By direction and band, the masses run from about 0.53 to 2.5 or more, so one mass stands for them only roughly.", "Holes, at the zone-boundary point k = (0, 0, 1): the conductivity mass is 2.3, and α uses ⟨√m⟩² = 2.9. Summed over the polar modes, α is 3.69, and with a mean phonon of 45 meV the length √(ħ/2mω) is 5.4 Å. The polaron is bound by 173 meV, and its mass is 7.0. With the band's anisotropy, the coupling is taken to add to the polaron's mass as α = 4.48 would in a round band. By direction and band, the masses run from about 1.0 to 6.9 or more, so one mass stands for them only roughly. So heavy a carrier, with so short a length, may really be a small polaron, which this model doesn't describe. None of these numbers for the holes counts as a value, since in r²SCAN another valley at a point near k = (0.46, 0, 0), or a flat stretch of the band, lies within 0.05 eV of their edge, and the model leaves that out."]}, "run_times": {"this_property": ["r²SCAN DFPT Γ-point phonons, permittivity and Born charges with their ground state (5 atoms, 192 k-points, further k-points of its own for the field's response): 39 s on 4 vCPUs (AMD EPYC).", "r²SCAN single point with band energies, 6 runs (5 atoms, 128 k-points): from 4 s to 6 s (both of those: bands at 1 k-point) on 4 vCPUs (AMD EPYC), summing to 32 s.", "Together these used 4.7 vCPU-minutes."]}}